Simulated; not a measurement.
{"formula": "W3Mo3B4", "space_group": "Amm2", "property": "relaxed structure and formation energy", "method": {"name": "r²SCAN", "program": "dft", "known_error": "On alloys and other crystals with few anions or none in our tests, it missed measured formation enthalpies by 0.05 eV per atom and volumes by 1.5% on average. Its competing phases and elements may have used any of our builds. Put on one zero, their energies agreed within 0.13 meV per atom in nine of ten, but about one magnetic run in fifty ended in another state."}, "notes": ["A learned potential took the relaxation's first steps, and DFT finished it. No distortion of lower symmetry was looked for, except any that an order of spins or orbitals brings, so the crystal may be unstable against one.", "The values with spin–orbit coupling rest on a further run, with no atom moved. All the others leave it out.", "The hull is built from a list of measured and predicted phases of these elements, in the same method. Most of those were relaxed by a learned potential and then loosely by DFT, which in a few left the potential's cell as it was.", "In our tests the cohesive energies of 22 transition metals missed by 0.4 eV per atom on average, and a compound carries its elements' errors in proportion.", "The states at the Fermi level are averaged over about 0.1 eV.", "A label such as W1 counts that element's sites, in the structure's order.", "The formation energy is relative to bcc W, bcc Mo and α-rhombohedral B.", "Our list of phases has no other structure of this formula, so none was compared."], "values": {"formation_energy_eV_per_atom": -0.344, "energy_above_hull_meV_per_atom": 51, "cohesive_energy_eV_per_atom": 6.9, "band_gap_eV": 0.0, "states_at_fermi_level_per_eV_per_atom": 0.45, "unenhanced_sommerfeld_coefficient_mJ_per_K2_per_mol_of_atoms": 1.05, "density_g_per_cm3": 12.82, "volume_Å3_per_atom": 11.43, "magnetic_order": "none", "formation_energy_with_spin_orbit_eV_per_atom": -0.335, "band_gap_with_spin_orbit_eV": 0.0, "states_at_fermi_level_with_spin_orbit_per_eV_per_atom": 0.44, "dimensions_of_bonding": 3, "is_polar": true, "nearest_neighbours_Å": {"B–B": 1.95, "Mo–B": 2.36, "W–B": 2.36}, "neighbours": {"W1": "6 B (4 at 2.36 and 2 at 2.39 Å), 6 W (4 at 2.73 and 2 at 3.15 Å) and 5 Mo (1 at 2.92, 2 at 3.15 and 2 at 3.17 Å)", "W2": "4 B (3 at 2.42 and 1 at 2.43 Å), 6 Mo at 2.73 Å and 4 W (2 at 2.73 and 2 at 3.15 Å)", "Mo1": "6 B (4 at 2.36 and 2 at 2.42 Å), 5 W (4 at 2.73 and 1 at 2.92 Å) and 6 Mo (2 at 3.15 and 4 at 3.16 Å)", "Mo2": "6 B (4 at 2.36 and 2 at 2.41 Å), 6 W (4 at 2.73, 1 at 3.15 and 1 at 3.17 Å) and 5 Mo (1 at 2.91, 2 at 3.15 and 2 at 3.16 Å)", "B1": "1 B at 1.96 Å, 6 Mo (4 at 2.36 and 2 at 2.42 Å) and 2 W at 2.42 Å", "B2 and B3": "1 B at 1.95 to 1.96 Å, 4 Mo at 2.36 to 2.41 Å and 4 W at 2.36 to 2.43 Å"}, "lowest_mixture_of_other_formulas": [{"formula": "MoB", "space_group": "I4_1/amd", "share_of_atoms": 0.6, "formation_energy_eV_per_atom": -0.525, "structure_is_from": "the Materials Project"}, {"formula": "W2B", "space_group": "I4/mcm", "share_of_atoms": 0.3, "formation_energy_eV_per_atom": -0.266, "structure_is_from": "the Materials Project"}, {"formula": "W", "share_of_atoms": 0.1}], "energy_above_that_mixture_meV_per_atom": 51}, "structure": {"cell": {"a": 3.15, "b": 8.524, "c": 8.515}, "sites": [["W", "2a", 0, 0, 0], ["W", "4e", 0.5, 0.2496, 0.4223], ["Mo", "2a", 0, 0, 0.3429], ["Mo", "4d", 0, 0.171, 0.6726], ["B", "2b", 0.5, 0, 0.5582], ["B", "2b", 0.5, 0, 0.7881], ["B", "4e", 0.5, 0.1145, 0.1715]], "relaxed_in": "r²SCAN", "before_relaxation": {"source": "a calculated one from the Alexandria database", "space_group": "Amm2", "cell": {"a": 3.164, "b": 8.58, "c": 8.573}, "sites": [["W", "2a", 0, 0, 0], ["W", "4e", 0.5, 0.2496, 0.422], ["Mo", "2a", 0, 0, 0.3427], ["Mo", "4d", 0, 0.171, 0.6723], ["B", "2b", 0.5, 0, 0.5569], ["B", "2b", 0.5, 0, 0.7886], ["B", "4e", 0.5, 0.1155, 0.1713]]}}, "notes_on_the_results": {"notes": ["No lower state came from starting with parallel or opposed spins."]}, "run_times": {"relaxation_and_ground_state": ["The learned potential PET-MAD, first guess at the structure, which DFT may not use (10 atoms): 16 s on 4 vCPUs (AMD EPYC).", "r²SCAN single point, 9 runs (10 atoms): from 10 s (256 k-points, light settings) to 24 s (256 k-points, spin-polarised, light settings) on 4 vCPUs (AMD EPYC), summing to 2.5 min.", "r²SCAN single point, 3 runs (20 atoms, spin-polarised, light settings): from 15 s (128 k-points) to 17 s (144 k-points) on 16 vCPUs (AMD EPYC), summing to 48 s.", "r²SCAN relaxation, 2 runs (10 atoms): 13 s (324 k-points, 6 steps) and 17 s (704 k-points, 5 steps) on 16 vCPUs (AMD EPYC).", "r²SCAN single point with band energies (10 atoms, 400 k-points, bands at 322 k-points): 11 s on 16 vCPUs (AMD EPYC).", "r²SCAN single point with density of states (10 atoms, 225 k-points, 1,800-point k-mesh for the density of states): 9 s on 16 vCPUs (AMD EPYC).", "r²SCAN+SOC single point with density of states (10 atoms, 225 k-points, 1,800-point k-mesh for the density of states): 34 s on 16 vCPUs (AMD EPYC).", "Together these used 46 vCPU-minutes."]}}